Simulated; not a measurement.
{"formula": "Sr2CaAg3Bi4", "space_group": "P-4m2", "property": "orbital make-up of the electronic states", "method": {"name": "r²SCAN+rVV10, with Löwdin's projections of the states", "program": "our DFT code", "known_error": "In our tests on 61 crystals, our DFT code and VASP agreed within 0.05 eV on a centre and 1 point on a share nine times in ten, but another choice of orbitals often changes a share by 10 to 60% of itself, and typically moves a centre by 0.1 eV, or by 0.3 for an early metal's d and 0.7 for a metal's p."}, "notes": ["Our DFT code projects the states on free atoms' orbitals, made orthogonal by Löwdin's method, and our own script averages over energy, so counts and shares are approximate.", "A shell's centre is the mean energy of the middle 80% of its filled states, over all its element's atoms, and its marks are the means around their 10% and 90% points. Its count includes its share of the bonds, so a formally empty shell has one too.", "Energies are from the Fermi level, and states are counted down to −12 eV, or −17 for Bi 6s and Bi 6p. A shell may have gaps between its marks, so its centre is a mean and needn't be a level. Weight in a distant band can pull a mark far out, and the centre too.", "Densities of states are of both spins, and are converged to about 5%, except beside narrow peaks and in dips. Those at the Fermi level are averaged over about 0.1 eV, so beside a steep edge they take in its tail.", "The rest of the states lies in shells that aren't named, such as most elements' outer s, or in no orbital, as between the atoms. Most metals' empty p shells aren't projected on, so their neighbours' counts and shares take in part of that weight.", "The empty d shells of Sr and Ca are projected on for the shares, and not for the counts.", "The d shells of Sr and Ca are wide enough to take in part of the neighbours' states, so their weight at the Fermi level can be too high.", "These states are calculated without spin–orbit coupling, which would split Bi 6p."], "values": {"filled_shells": {"Ag 4d": {"electrons_per_atom": 9.9, "centre_eV": -5.19, "lower_mark_eV": -5.7, "upper_mark_eV": -4.3}, "Bi 6s": {"electrons_per_atom": 1.9, "centre_eV": -11.21, "lower_mark_eV": -12.3, "upper_mark_eV": -6.9}, "Bi 6p": {"electrons_per_atom": 4.2, "centre_eV": -2.67, "lower_mark_eV": -5.5, "upper_mark_eV": -1.0}}, "states_at_the_fermi_level_per_eV_per_atom": 0.14, "mean_states_per_eV_per_atom_in_ranges_from_the_fermi_level": {"−1.5 to 0 eV": 0.32, "−0.3 to 0 eV": 0.14, "0 to 0.3 eV": 0.14, "0 to 1.5 eV": 0.39}, "shares_at_the_fermi_level_percent": {"Bi 6p": 59, "Sr 4d": 14, "Bi 6s": 7, "Ag 4d": 6, "Ca 3d": 3, "the rest": 11}, "states_at_the_fermi_level_per_eV_per_atom_of_its_element": {"Sr 4d": 0.095, "Ca 3d": 0.04, "Ag 4d": 0.026, "Bi 6s": 0.025, "Bi 6p": 0.2}}, "structure": {"cell": {"a": 4.856, "c": 12.565}, "sites": [["Sr", "2g", 0, 0.5, 0.2702], ["Ca", "1a", 0, 0, 0], ["Ag", "1b", 0.5, 0.5, 0], ["Ag", "2g", 0, 0.5, 0.6317], ["Bi", "1c", 0.5, 0.5, 0.5], ["Bi", "1d", 0, 0, 0.5], ["Bi", "2g", 0, 0.5, 0.8512]], "relaxed_in": "r²SCAN+rVV10", "starting_structure": "a calculated one from the Alexandria database"}, "ground_state": {"method": "r²SCAN+rVV10", "program": "our DFT code", "energy_above_hull_meV_per_atom": 84, "magnetic_order": "none"}, "notes_on_the_results": {"notes": ["Within 1.5 eV of the Fermi level the density of states, per eV and atom and averaged over about 0.1 eV, is highest (0.73) at +0.85 eV. Within 1.5 eV of the Fermi level it is lowest (0.14) at the Fermi level."]}, "run_times": {"this_property": ["Our DFT code, r²SCAN+rVV10 single point with density of states, 2 runs (10 atoms, 192 k-points, 1,176-point k-mesh for the density of states): 41 to 46 s each on 16 vCPUs (AMD EPYC).", "Of these, the runs added for the analysis of the shells (methods run: r²SCAN+rVV10) used 11 vCPU-minutes.", "Of these, the runs added for the analysis of the Fermi level (methods run: r²SCAN+rVV10) used 12 vCPU-minutes.", "A calculation may also rest on runs that weren't added for it."]}}